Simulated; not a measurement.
{"formula": "Li2InBr3", "space_group": "P-4m2", "property": "Bader charges", "method": {"name": "r²SCAN+rVV10, with Bader's analysis of the density", "program": "our DFT code", "known_error": "In our tests on over 100 crystals, our DFT code's and VASP's mean charges of an element differed by 0.01 e in the median, and by about 0.3 e at most, in perchlorates, where our DFT code's match a calculation with all the electrons."}, "notes": ["Sites are numbered by element in the order of the structure's list, and are given only where an element's atoms differ by 0.05 e or more.", "A Bader charge is not an oxidation state: in a salt it's usually smaller, and in an alloy it also counts how the atoms share the space.", "Our own script averages the atoms' charges, and gives any maximum of the density on a bond between two like atoms of a non-metal or metalloid to those atoms.", "The remaining notes are on the crystal's structure and ground state.", "The gap of a halide in r²SCAN+rVV10 is typically 25 to 35% too narrow, by our tests."], "values": {"mean_charges_e": {"Li": 0.89, "In": 0.74, "Br": -0.84}, "charges_of_unlike_sites_e": {"Br1": -0.9, "Br2": -0.82}, "mean_basin_volumes_Å3": {"Li": 3.8, "In": 29.1, "Br": 40.7}}, "structure": {"cell": {"a": 3.993, "c": 9.97}, "sites": [["Li", "2g", 0, 0.5, 0.35], ["In", "1a", 0, 0, 0], ["Br", "1d", 0, 0, 0.5], ["Br", "2f", 0.5, 0.5, 0.1945]], "relaxed_in": "r²SCAN+rVV10", "starting_structure": "a calculated one from the Alexandria database"}, "ground_state": {"method": "r²SCAN+rVV10", "program": "our DFT code", "energy_above_hull_meV_per_atom": 44, "magnetic_order": "none"}, "run_times": {"this_property": ["Our DFT code, r²SCAN+rVV10 single point with Bader charges (6 atoms, 256 k-points): 8 s on 4 vCPUs (Intel Xeon)."]}}